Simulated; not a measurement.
{"formula": "Ba3InP", "space_group": "C2/m", "property": "orbital make-up of the electronic states", "method": {"name": "r²SCAN+rVV10, with Löwdin's projections of the states", "program": "our DFT code", "known_error": "In our tests on 61 crystals, our DFT code and VASP agreed within 0.05 eV on a centre and 1 point on a share nine times in ten, but another choice of orbitals often changes a share by 10 to 60% of itself, and typically moves a centre by 0.1 eV, or by 0.3 for an early metal's d and 0.7 for a metal's p."}, "notes": ["Our DFT code projects the states on free atoms' orbitals, made orthogonal by Löwdin's method, and our own script averages over energy, so counts and shares are approximate.", "A shell's centre is the mean energy of the middle 80% of its filled states, over all its element's atoms, and its marks are the means around their 10% and 90% points. Its count includes its share of the bonds, so a formally empty shell has one too.", "Energies are from the Fermi level, and states are counted down to −17 eV. A shell may have gaps between its marks, so its centre is a mean and needn't be a level. Weight in a distant band can pull a mark far out, and the centre too.", "Densities of states are of both spins, and are converged to about 5%, except beside narrow peaks and in dips. Those at the Fermi level are averaged over about 0.1 eV, so beside a steep edge they take in its tail.", "The rest of the states lies in shells that aren't named, such as most elements' outer s, or in no orbital, as between the atoms. Most metals' empty p shells aren't projected on, so their neighbours' counts and shares take in part of that weight.", "The empty d shell of Ba is projected on for the shares, and not for the counts.", "The d shell of Ba is wide enough to take in part of the neighbours' states, so its weight at the Fermi level can be too high.", "These states are calculated without spin–orbit coupling, which would split Ba 5p and In 5p."], "caution": "The crystal's structure or ground state is in some doubt; see the notes after the results.", "values": {"filled_shells": {"Ba 5p": {"electrons_per_atom": 6.0, "centre_eV": -14.16, "lower_mark_eV": -14.7, "upper_mark_eV": -13.8}, "In 5s": {"electrons_per_atom": 1.5, "centre_eV": -5.0, "lower_mark_eV": -5.9, "upper_mark_eV": -3.5}, "In 5p": {"electrons_per_atom": 3.1, "centre_eV": -0.99, "lower_mark_eV": -4.2, "upper_mark_eV": -0.3}, "P 3p": {"electrons_per_atom": 5.0, "centre_eV": -1.82, "lower_mark_eV": -2.8, "upper_mark_eV": -1.1}}, "states_at_the_fermi_level_per_eV_per_atom": 0.42, "mean_states_per_eV_per_atom_in_ranges_from_the_fermi_level": {"−1.5 to 0 eV": 0.64, "−0.3 to 0 eV": 0.42, "0 to 0.3 eV": 0.44, "0 to 1.5 eV": 0.81}, "shares_at_the_fermi_level_percent": {"Ba 5d": 48, "In 5p": 38, "P 3p": 3, "the rest": 10}, "states_at_the_fermi_level_per_eV_per_atom_of_its_element": {"Ba 5d": 0.34, "In 5s": 0.007, "In 5p": 0.8, "P 3p": 0.068}}, "structure": {"cell": {"a": 14.352, "b": 6.311, "c": 9.628, "beta": 108.86}, "sites": [["Ba", "4i", 0.0853, 0, 0.2344], ["Ba", "4i", 0.1881, 0, 0.6555], ["Ba", "4i", 0.3679, 0, 0.1104], ["In", "4i", 0.4085, 0, 0.534], ["P", "4i", 0.1388, 0, 0.9512]], "relaxed_in": "r²SCAN+rVV10", "starting_structure": "a calculated one from the Alexandria database"}, "ground_state": {"method": "r²SCAN+rVV10", "program": "our DFT code", "energy_above_hull_meV_per_atom": 65, "magnetic_order": "ferromagnetic", "kind_of_order_is_decided_in_this_method": false}, "notes_on_the_results": {"notes": ["Within 1.5 eV of the Fermi level the density of states, per eV and atom and averaged over about 0.1 eV, is highest (1.29) at +1.40 eV. Within 1.5 eV of the Fermi level it is lowest (0.38) at −0.40 eV.", "The remaining notes are on the crystal's structure and ground state.", "The magnetic order is undecided, since no order with opposed spins was tried. DFT often gives a metal weak moments that the real one lacks, so this one's may not be real."]}, "run_times": {"this_property": ["Our DFT code, r²SCAN+rVV10 single point with density of states, 2 runs (10 atoms, 144 k-points, 1,152-point k-mesh for the density of states, spin-polarised): 2.6 min each on 16 vCPUs (AMD EPYC).", "Of these, the runs added for the analysis of the shells (methods run: r²SCAN+rVV10) used 42 vCPU-minutes.", "Of these, the runs added for the analysis of the Fermi level (methods run: r²SCAN+rVV10) used 42 vCPU-minutes.", "A calculation may also rest on runs that weren't added for it."]}}